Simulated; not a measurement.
{"formula": "Bi4Te3Se3", "space_group": "R3m", "property": "Seebeck coefficient against doping and temperature", "of": {"carriers": "holes"}, "method": {"name": "Boltzmann equation at a constant relaxation time, on r²SCAN's bands with spin–orbit coupling and without rVV10", "program": "The DFT code and BoltzTraP2 26.3.1", "known_error": "In our tests on six undoped semimetals at 300 K, it had the wrong sign in four, and missed the measured coefficients by 9 to 177 μV/K. In later tests with the DFT code on ScAs and WSi₂, whose bands overlap by over 1 eV, it had the right signs, and missed their small coefficients by up to 7 μV/K. In our tests on 18 doped crystals with gaps under 1 eV in r²SCAN, it missed 76 measured coefficients by 24 μV/K in the median, and nine in ten by under 100. Our checks add no k-points between the lines that a note describes, so a value can occasionally be off by several times what they show, above all where many bands cross near an edge, as in a supercell."}, "notes": ["Each mass is that of one parabolic band with as many holes and the same conductivity or Seebeck coefficient. Those are of the holes alone, and count the undoped crystal's own among them.", "The values without an axis are for grains of all orientations side by side.", "While one sign of carrier conducts, the coefficient depends on how the relaxation time changes with energy, and not on its length. The second set of values has scattering in proportion to the density of states, which in doped crystals missed measurements by more, nearly always falling short, and sometimes had the wrong sign.", "The highest power factor is sought among the dopings of 10¹⁷ to 10²¹ per cm³ that give the coefficient the carriers' own sign, and leave the Fermi level within 0.5 eV of the gap.", "Doping only moves the Fermi level in the static crystal's bands, which is crude at 10²¹ per cm³. Phonon drag and polarons are left out, and whether the crystal can be so doped or so heated isn't calculated.", "The remaining notes are on the crystal's structure and ground state.", "The ground state's two gaps alone don't show whether spin–orbit coupling has inverted the bands.", "Without spin–orbit coupling, the gap in r²SCAN+rVV10 of a compound of Pb, Bi or Po can be far wider than the real one, as it is in PbTe and Bi₂Te₃.", "With spin–orbit coupling a gap in r²SCAN+rVV10 is usually too narrow, unless the bands are inverted, so it needn't be nearer the real one than the gap without."], "caution": "Some of these results are doubtful; see the notes after them.", "values": {"net_doping_per_cm3": [1e+18, 1e+19, 1e+20, 1e+21], "seebeck_coefficient_microvolt_per_K": {"300 K": [184, 296, 136, 22], "600 K": [38, 110, 196, 62], "900 K": [1, 25, 165, 106]}, "seebeck_coefficient_with_scattering_by_density_of_states_microvolt_per_K": {"300 K": [-95, 200, 92, -10], "600 K": [-152, -128, 85, 7], "900 K": [-126, -126, -62, 24]}, "seebeck_coefficient_by_axis_microvolt_per_K": {"a": {"300 K": [159, 290, 130, 26], "600 K": [10, 83, 190, 63], "900 K": [-24, -1, 148, 103]}, "c": {"300 K": [392, 334, 163, 4], "600 K": [314, 320, 223, 58], "900 K": [264, 272, 255, null]}}, "conductivity_over_relaxation_time_1e18_per_ohm_m_s": {"300 K": [0.18, 0.66, 5.3, 25], "600 K": [1.3, 1.4, 4.2, 23], "900 K": [3.1, 3.0, 4.2, 21]}, "conductivity_over_relaxation_time_by_axis_1e18_per_ohm_m_s": {"a": {"300 K": [0.24, 0.85, 6.6, 31], "600 K": [1.8, 1.8, 5.2, 28], "900 K": [4.2, 4.1, 5.3, 26]}, "c": {"300 K": [0.057, 0.28, 2.5, 15], "600 K": [0.35, 0.47, 2.2, 13], "900 K": [0.78, 0.86, 2.0, 13]}}, "undoped_seebeck_coefficient_microvolt_per_K": {"300 K": 62, "600 K": 29, "900 K": -2}, "undoped_seebeck_coefficient_with_scattering_by_density_of_states_microvolt_per_K": {"300 K": -189, "600 K": -153, "900 K": -126}, "undoped_seebeck_coefficient_by_axis_microvolt_per_K": {"a": {"300 K": 35, "600 K": 2, "900 K": -26}, "c": {"300 K": 346, "600 K": 312, "900 K": 263}}, "undoped_conductivity_over_relaxation_time_1e18_per_ohm_m_s": {"300 K": 0.17, "600 K": 1.3, "900 K": 3.1}, "undoped_conductivity_over_relaxation_time_by_axis_1e18_per_ohm_m_s": {"a": {"300 K": 0.23, "600 K": 1.8, "900 K": 4.2}, "c": {"300 K": 0.044, "600 K": 0.34, "900 K": 0.77}}, "undoped_carriers_of_each_sign_per_cm3": {"300 K": 1.3e+18, "600 K": 1.3e+19, "900 K": 3.5e+19}, "fermi_level_below_the_valence_band_top_eV": {"300 K": [-0.07, -0.03, 0.05, 0.22], "600 K": [-0.11, -0.09, 0.01, 0.21], "900 K": [-0.15, -0.14, -0.05, 0.18]}, "conductivity_mass_in_electron_masses": {"300 K": [0.43, 0.44, 0.54, 1.1], "600 K": [0.63, 0.64, 0.69, 1.2], "900 K": [0.85, 0.86, 0.9, 1.3]}, "seebeck_mass_in_electron_masses": {"300 K": [1.1, 1.1, 1.1, 0.73], "600 K": [1.1, 1.1, 1.1, 1.1], "900 K": [1.2, 1.2, 1.2, 1.3]}, "highest_power_factor_over_relaxation_time_1e10_W_per_m_K2_s": {"300 K": 9.9, "600 K": 18, "900 K": 26}, "doping_at_that_power_factor_per_cm3": {"300 K": 7e+19, "600 K": 2e+20, "900 K": 5e+20}, "seebeck_coefficient_at_that_power_factor_microvolt_per_K": {"300 K": 159, "600 K": 157, "900 K": 140}, "gap_of_these_bands_eV": 0.15}, "structure": {"cell": {"a": 4.264, "c": 60.932}, "sites": [["Bi", "3a", 0, 0, 0], ["Bi", "3a", 0, 0, 0.1012], ["Bi", "3a", 0, 0, 0.4961], ["Bi", "3a", 0, 0, 0.6054], ["Te", "3a", 0, 0, 0.1919], ["Te", "3a", 0, 0, 0.6957], ["Te", "3a", 0, 0, 0.9095], ["Se", "3a", 0, 0, 0.3024], ["Se", "3a", 0, 0, 0.4101], ["Se", "3a", 0, 0, 0.7985]], "relaxed_in": "r²SCAN+rVV10", "starting_structure": "a calculated one from the Materials Project"}, "ground_state": {"method": "r²SCAN+rVV10", "program": "dft", "energy_above_hull_meV_per_atom": 1, "magnetic_order": "none"}, "notes_on_the_results": {"notes": ["The undoped crystal's own electrons and holes change the coefficient by 10 μV/K or more up to 10¹⁹ per cm³ at 300 K, up to 10²⁰ at 600 K and up to 10²⁰ at 900 K, and the second set's often at heavier doping and lower temperature too. Those values hang on the gap, and on giving electrons and holes the same relaxation time. r²SCAN usually makes a gap too narrow. HSE06 gives these bands a gap of 0.17 eV.", "The bands have a gap of 0.15 eV, against a gap of 0.48 eV without spin–orbit coupling. A narrow gap or an overlap can change much with the method, and these results with it.", "The sums count the calculated bands' states within 1.2 eV of the band edges, with BoltzTraP2's limit on the Fermi function's argument (fd._FD_XMAX) set to 60. For the second set, our script finds the mean squared velocity at each energy in bins of 0.005 meV, on up to eight randomly shifted k-meshes.", "BoltzTraP2 interpolated the bands from 860 k-points that symmetry leaves distinct, and misses further points near the edges by about 2 meV. The crystal's lattice planes lie up to 20.3 Å apart, so each k-point near a band edge was put on a line of 16 across the zone, at right angles to those planes. As a check, the sums were repeated with lines of half as many, and with a Fourier series that is smoother from one line to the next, and on a coarser mesh of the interpolated bands, each time with other random shifts. That changes the given tables of Seebeck coefficients and conductivities by 4% or less, with a coefficient's size taken as at least 86 μV/K and at most 500. Any that it changes by over 5%, or doesn't give, is null, as is an axis's coefficient wherever its conductivity is. So is any mass or power factor that rests on one, or itself changes by over 10%, or whose best doping isn't settled.", "The undoped values hang on the gap, and the coefficient above all on the assumption that electrons and holes have the same relaxation time. At 300 and 600 K the two sets disagree even in its sign, so the bands alone don't settle it."]}, "run_times": {"this_property": ["r²SCAN single point, 2 runs (10 atoms): 17 s (169 k-points) and 19 s (49 k-points) on 4 vCPUs.", "r²SCAN single point with band energies, 2 runs (10 atoms, 100 k-points): 13 s (bands at 7 k-points) and 29 s (bands at 55 k-points) on 4 vCPUs (AMD EPYC).", "r²SCAN+SOC single point with band energies, 7 runs (10 atoms, 64 k-points): from 22 s (bands at 8 k-points) to 6.3 min (bands at 248 k-points) on 16 vCPUs, summing to 18 min.", "BoltzTraP2, band interpolation and Boltzmann transport, 4 runs (10 atoms, 22 bands): from 50 s (436 irreducible k-points) to 93 s (860 irreducible k-points) on 4 vCPUs (AMD EPYC), summing to 4.6 min.", "Together these used 5.1 vCPU-hours."]}}